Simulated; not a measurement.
{"formula": "Zn2Mo3O8", "space_group": "P6_3mc", "property": "spontaneous polarisation and its reversal", "method": {"name": "r²SCAN+U (U = 2.7 eV on Mo), with a search for a non-polar structure from which the Berry phase could be followed, at 0 K", "program": "The DFT code, with our own scripts for that search", "known_error": "The error of these figures isn't known, since our tests against measurement counted no such run."}, "notes": ["The remaining notes are on the crystal's structure and ground state.", "In our tests on oxides, the gap in r²SCAN with a U missed measured ones by 0.5 eV on average, and was about as often too wide as too narrow.", "A U works against bonds between atoms of Mo or W, and favours moments in their place: in our tests with r²SCAN, it removed the pairs of MoO₂'s measured structure, and took the real La₂Mo₂O₇ from 9 to 67 meV per atom above the hull. This crystal has such bonds, so its energy above the hull is probably too high."], "values": {"spontaneous_polarisation_μC_per_cm2": null, "switching_barrier_upper_bound_meV_per_atom": null, "polar_well_depth_upper_bound_meV_per_atom": null, "ideal_switching_field_upper_bound_MV_per_cm": null}, "structure": {"cell": {"a": 5.773, "c": 9.91}, "sites": [["Zn", "2b", "1/3", "2/3", 0], ["Zn", "2b", "1/3", "2/3", 0.4318], ["Mo", "6c", 0.1454, 0.8546, 0.6982], ["O", "2a", 0, 0, 0.0554], ["O", "2b", "1/3", "2/3", 0.8039], ["O", "6c", 0.1669, 0.8331, 0.3146], ["O", "6c", 0.4882, 0.5118, 0.5831]], "relaxed_in": "r²SCAN+U (U = 2.7 eV on Mo)", "starting_structure": "a measured one from the Crystallography Open Database"}, "ground_state": {"method": "r²SCAN+U", "program": "dft", "energy_above_hull_meV_per_atom": 94, "magnetic_order": "none"}, "notes_on_the_results": {"notes": ["No polarisation or barrier is given. The reference is a non-polar structure halfway to the reversed crystal, but a point on the way to it couldn't be calculated. Routes that move the atoms far, as a large turn of a group does, or that shear the cell much, as sliding layers do, aren't tried.", "Relaxed with its symmetry held, the reference has space group C2/c, and came out 172 meV per atom above the crystal.", "With its own axes and origin, it has a = 5.623 Å, b = 9.838 Å, c = 10.483 Å and beta = 96.52°, with Zn at 8f (0.0371, 0.1491, 0.4697), Mo at 4e (0, 0.6551, 0.25), Mo at 8f (0.2425, 0.398, 0.2487), O at 8f (0.0266, 0.0306, 0.8738), O at 8f (0.0291, 0.4814, 0.3665), O at 8f (0.2082, 0.2631, 0.6247) and O at 8f (0.2283, 0.2304, 0.1393).", "The calculations for this reference didn't settle, so no depth is given for the polar well."]}, "run_times": {"this_property": ["r²SCAN+U relaxation, 2 runs (26 atoms): 16 s (60 k-points, 3 steps) and 2.0 min (32 k-points, 25 steps) on 16 vCPUs (AMD EPYC).", "r²SCAN+U single point (26 atoms, 147 k-points): 11 s on 16 vCPUs (AMD EPYC).", "r²SCAN+U single point with band energies, 3 runs (26 atoms, 147 k-points): from 12 s (bands at 15 k-points) to 45 s (bands at 150 k-points) on 16 vCPUs, summing to 71 s.", "r²SCAN+U single point with Berry-phase polarisation, 5 runs (26 atoms, 108 k-points): 44 s to 3.4 min each on 16 vCPUs (AMD EPYC), summing to 7.0 min.", "r²SCAN+U single point with Berry-phase polarisation, stopped by an error, 2 runs (26 atoms, 108 k-points): 83 to 85 s each on 16 vCPUs (AMD EPYC).", "Together these used 3.6 vCPU-hours."]}}